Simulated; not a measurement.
{"formula": "Ag2BiGaS4", "space_group": "Pmn2_1", "property": "electric field gradients and quadrupole couplings", "method": {"name": "r²SCAN", "program": "dft", "known_error": "In our tests on 74 crystals, 83 quadrupole couplings of various elements lay typically 10% from the measured ones, and within 25% four times in five, though small ones can be far off."}, "notes": ["The gradients are for atoms at rest. Vzz is the tensor's principal value of largest size. A coupling is the size of eQVzz/h, for the isotope's tabulated quadrupole moment Q (Stone, IAEA, INDC(NDS)-0833, 2021, and for Bi arXiv:2503.19488). A site's number counts its element's sites in the structure's order. The gradients are calculated with harder PAW data than usual, which can change the gradients at elements other than Bi by about a tenth.", "Spin–orbit coupling is left out, which can move the gradients at and beside Bi. In our tests it moved some heavy elements' by next to nothing, and Bi's in Bi₂Se₃ by over half.", "The remaining notes are on the crystal's structure and ground state.", "r²SCAN puts Cu's and Ag's filled d levels too high, so such a compound's gap is typically 0.6 to 1.1 eV too narrow, and can close.", "With spin–orbit coupling a gap in r²SCAN is usually too narrow, so it needn't be nearer the real one than the gap without."], "caution": "Some of these results are doubtful; see the notes after them.", "structure": {"cell": {"a": 8.981, "b": 6.713, "c": 6.372}, "sites": [["Ag", "4b", 0.2525, 0.1904, 0], ["Bi", "2a", 0, 0.2894, 0.478], ["Ga", "2a", 0, 0.6644, 0.9985], ["S", "2a", 0, 0.3396, 0.8871], ["S", "2a", 0, 0.6616, 0.3638], ["S", "4b", 0.2084, 0.8213, 0.8944]], "relaxed_in": "r²SCAN", "starting_structure": "a calculated one from the Alexandria database"}, "values": {"sites": {"Ag": {"Vzz_1e21_V_per_m2": 3.71, "asymmetry": 0.91}, "Bi": {"Vzz_1e21_V_per_m2": -13.5, "asymmetry": 0.11, "Vzz_axis": "at 31° to its shortest bond (to S)", "isotope": "209Bi", "quadrupole_coupling_size_MHz": 137, "highest_NQR_line_MHz": 22.9}, "Ga": {"Vzz_1e21_V_per_m2": 3.17, "asymmetry": 0.98, "isotope": "69Ga", "quadrupole_coupling_size_MHz": 13.1, "highest_NQR_line_MHz": 7.53}, "S1": {"Vzz_1e21_V_per_m2": 8.06, "asymmetry": 0.62, "isotope": "33S", "quadrupole_coupling_size_MHz": 13.5, "highest_NQR_line_MHz": 7.18}, "S2": {"Vzz_1e21_V_per_m2": 7.66, "asymmetry": 0.94, "isotope": "33S", "quadrupole_coupling_size_MHz": 12.9, "highest_NQR_line_MHz": 7.32}, "S3": {"Vzz_1e21_V_per_m2": 7.47, "asymmetry": 0.11, "isotope": "33S", "quadrupole_coupling_size_MHz": 12.5, "highest_NQR_line_MHz": 6.28}}}, "ground_state": {"method": "r²SCAN", "program": "dft", "energy_above_hull_meV_per_atom": 54, "magnetic_order": "none"}, "notes_on_the_results": {"notes": ["Among the atoms of Bi, Vzz lies along 2 different directions.", "By Löwdin's projections, Bi's p orbital along the axis of Vzz holds 0.75 electrons, and the two across it 0.72 each on average. These counts move charge from anions to cations, so they compare only between sites with like neighbours, and to about 0.03 electron. In our tests an imbalance of under 0.2 electron followed the gradient poorly.", "Where the asymmetry is near 1, Vzz's sign and axis say little."]}, "run_times": {"this_property": ["r²SCAN single point with electric field gradients (16 atoms, 96 k-points, 800 eV cutoff): 2.3 min on 4 vCPUs (AMD EPYC).", "r²SCAN single point (16 atoms, 96 k-points): 43 s on 4 vCPUs (AMD EPYC).", "Together these used 12 vCPU-minutes."]}}